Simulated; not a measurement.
{"formula": "Ba3Y(BO3)3", "space_group": "R-3", "property": "elastic stiffness", "method": {"name": "r²SCAN, from the stresses under strains of about 1% with the atoms relaxed, at 0 K", "program": "dft", "known_error": "In our tests of r²SCAN on semiconductors and insulators without moments, the bulk modulus was typically 6% from the measured one (167 crystals), and the shear modulus 4%, mostly too high (57)."}, "notes": ["The constants are the independent ones, in Voigt's notation, with x along a and y in the plane of a and b.", "The first three moduli are a polycrystal's, as Hill's means of Reuss's and Voigt's bounds, and they give the sound speeds and the Debye temperature. The hydrostatic bulk modulus is a single crystal's, in the limit of zero pressure. The minimum conductivity is Cahill's estimate of what vibrations alone would carry in the same solid fully disordered, at high temperature, and isn't the crystal's.", "An elastically stable crystal can still have unstable vibrations.", "The remaining notes are on the crystal's structure and ground state.", "The gap in r²SCAN is typically 20 to 30% too narrow, by our tests."], "caution": "The crystal's structure or ground state is in some doubt; see the notes after the results.", "values": {"bulk_modulus_GPa": 76.7, "shear_modulus_GPa": 37.9, "young_modulus_GPa": 97.5, "poisson_ratio": 0.29, "elastically_stable": true, "elastic_constants_GPa": {"C11": 116, "C12": 46.4, "C13": 55.5, "C33": 153, "C44": 42.3, "C14": -2.2, "C15": 8.7}, "density_g_per_cm3": 4.88, "hydrostatic_bulk_modulus_GPa": 75.8, "bulk_modulus_bounds_GPa": [75.8, 77.7], "shear_modulus_bounds_GPa": [36.7, 39.0], "universal_anisotropy_index": 0.33, "bulk_over_shear_modulus": 2.03, "young_moduli_along_x_y_z_GPa": [85.2, 85.2, 115], "linear_compressibilities_along_x_y_z_per_TPa": [5.23, 5.23, 2.75], "longitudinal_sound_speed_km_per_s": 5.1, "transverse_sound_speed_km_per_s": 2.78, "mean_sound_speed_km_per_s": 3.11, "debye_temperature_K": 380, "minimum_lattice_thermal_conductivity_W_per_m_K": 1.0}, "structure": {"cell": {"a": 12.906, "c": 9.58}, "sites": [["Ba", "18f", 0.04, 0.4687, 0.3088], ["Y", "3a", 0, 0, 0], ["Y", "3b", 0, 0, 0.5], ["B", "18f", 0.0573, 0.1936, 0.2357], ["O", "18f", 0.0081, 0.2595, 0.1882], ["O", "18f", 0.0396, 0.8825, 0.1455], ["O", "18f", 0.0524, 0.1662, 0.3766]], "relaxed_in": "r²SCAN", "starting_structure": "a calculated one from the Materials Cloud three-dimensional crystals database, as copied in the data set Massive Atomic Diversity"}, "ground_state": {"method": "r²SCAN", "program": "dft", "energy_above_hull_meV_per_atom": 6, "magnetic_order": "none"}, "notes_on_the_results": {"notes": ["The remaining notes are on the crystal's structure and ground state.", "The crystal lies 6 meV per atom above another structure of this formula, one from the Materials Project in space group P6_3cm."]}, "run_times": {"this_property": ["r²SCAN relaxation in a fixed cell for the elastic constants, 5 runs (32 atoms, 54 k-points): from 12 s (3 steps) to 35 s (5 steps) on 16 vCPUs (AMD EPYC), summing to 2.3 min."]}}